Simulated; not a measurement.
{"formula": "Sr2GaGeN", "space_group": "P2_1/m", "property": "point defect", "of": {"defect": "B on Ge's site"}, "method": {"name": "r²SCAN supercell at one k-point, searched from several starting structures in PBEsol, corrected for its size, and set against HSE06's band edges", "program": "VASP 6.6.1, with our DFT code for the band edges and the permittivity, and pydefect 0.10.1 for the correction", "known_error": "Twenty-four acceptors' levels were 0.26 eV from measured ones on average, and mostly too deep, and localised holes were up to 0.8 eV too deep; formation energies were 0.5 eV off for Schottky and Frenkel pairs, nearly all in halides, and a like calculation of neutral oxygen vacancies was 0.8 eV off."}, "notes": ["Charges from +1 to −1 were calculated, in a supercell of 50 atoms whose images lie 10.1 Å apart. There, at one mean-value k-point, away from Γ, VASP relaxed ten defect structures with PBEsol, and then, with r²SCAN, the best at each charge that the defect held. A relaxation stops, often at its first step in the second functional, once it is predicted to gain under 4 meV more in the first or 8 meV in the second, and that gain is counted. One that runs out of steps may have up to 50 meV left. The size correction (after Kumagai and Oba) uses a static permittivity of 15 to 29 by axis.", "N₂ is taken as no richer than at 1000 K and 1 bar, and all else is at 0 K.", "Only the nearest neighbours are listed, so longer bonds may be left out."], "caution": "Some of these results are doubtful; see the notes after them.", "structure": {"cell": {"a": 6.915, "b": 4.065, "c": 8.772, "beta": 108.63}, "sites": [["Sr", "2e", 0.1871, 0.25, 0.3776], ["Sr", "2e", 0.2016, 0.25, 0.9661], ["Ga", "2e", 0.5351, 0.25, 0.7533], ["Ge", "2e", 0.6747, 0.25, 0.2987], ["N", "2e", 0.8224, 0.25, 0.8293]], "relaxed_in": "r²SCAN", "starting_structure": "a calculated one from the Materials Project"}, "values": {"host_band_gap_eV": 0.5, "stable_charges": [0, -1], "further_charges_may_be_stable": true, "transition_levels": [{"charges": "0/-1", "above_valence_band_eV": 0.04, "below_conduction_band_eV": 0.46}], "formation_energy_with_fermi_level_at_valence_band_top_eV": {"0": 3.95, "-1": 3.99}, "formation_energy_with_fermi_level_in_mid_gap_eV": 3.74, "growth_for_these_energies": {"favours_the_defect": "most", "chemical_potentials_from_elements_at_0_K_eV": {"B": -2.38, "Ge": -1.12}, "in_equilibrium_with": ["solid Sr₃Ga₂Ge₂ (structure by analogy)", "solid SrGa₂ from the Materials Project", "solid Sr₂Ge from the Materials Project", "solid Sr₃B₂N₄ from OQMD"]}, "unpaired_electrons": {"0": 1, "-1": 0}}, "ground_state": {"method": "r²SCAN", "program": "our DFT code", "energy_above_hull_meV_per_atom": 0, "magnetic_order": "none"}, "notes_on_the_results": {"notes": ["Aligned by the mean electrostatic potential, HSE06's valence-band top lies 0.20 eV below r²SCAN's, and its conduction-band bottom 0.10 eV above r²SCAN's, whose gap is 0.20 eV with the supercell's settings. Unless it is said below, a deep level stays put while those edges move, so its depth changes by that edge's shift.", "At the level (0/−1) the hole is localised on a single B (one with 2 Ga and 5 Sr neighbours). Its energy is taken from the orbital that it empties, in the distorted cell with that orbital filled, since r²SCAN would spread it out, and moves with the valence-band top from r²SCAN to HSE06. In our tests holes that spread this far over their neighbours came out 0.2 to 0.3 eV too deep in a cell of the usual size. So this acceptor may really be shallow. It isn't known whether the defect can turn positive, since no starting structure put a second hole into the first one's distortion.", "At a charge of −1, it has 2 Ga at 2.12 Å and 5 Sr at 3.25 to 3.46 Å, where Ge had 2 Ga at 2.45 Å and 5 Sr at 3.38 Å. At a charge of 0 the defect has the localised hole. 35% of its orbital is on one B, with 19% in all on two N and 14% in all on two Ga nearby. The B's 2 bonds to Ga, of 2.12 Å, shorten by 0.04 Å, and its 5 bonds to Sr, of 3.25 to 3.46 Å, lengthen by between 0.07 and 0.32 Å. The B moves 0.26 Å relative to those neighbours.", "These further numbers aren't settled. The distortion that traps the hole costs 0.33 eV, so that its light would peak at 0.13 eV.", "With the Fermi level at the valence-band top, the formation energy is 6.78 eV at a charge of +1. By these runs that charge is never stable, and in a larger cell the defect may not keep it.", "The remaining notes are on the crystal's structure and ground state.", "In r²SCAN, a gap as narrow as this crystal's is often half the real one, or less."]}, "run_times": {"this_property": ["Our DFT code, r²SCAN single point (10 atoms, 36 k-points): 8 s on 4 vCPUs (AMD EPYC).", "Our DFT code, HSE06 single point with band energies (10 atoms, 72 k-points, bands at 3 k-points): 1.8 min on 16 vCPUs (AMD EPYC).", "Our DFT code, r²SCAN single point with band energies (10 atoms, 96 k-points, bands at 4 k-points): 13 s on 4 vCPUs (AMD EPYC).", "Our DFT code, r²SCAN DFPT Γ-point phonons, permittivity and Born charges with their ground state (10 atoms, 96 k-points, 672-point k-mesh for the density and further k-points of its own for the field's response): 3.1 min on 16 vCPUs (AMD EPYC).", "pydefect, finite-size charge corrections, 13 runs: 2 to 5 s each on 4 vCPUs, summing to 36 s.", "Its runs, timed or not, include those on the perfect crystal, and any on an element, but not those behind its hull of competing phases."]}}